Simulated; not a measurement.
{"material": "amorphous La₆₀Zr₄₀ oxide", "nominal_atomic_percent": {"La": 22.22, "O": 62.96, "Zr": 14.81}, "how_its_cells_were_made": "The learned potential PET-MAD-S 1.6 cooled 6 melts of about 99 atoms (starting temperature 3900 to 4500 K) at 95 to 300 K/ps, with its pressure corrected to DFT's, to 45% of their starting temperature, and then to 300 K in a few ps. VASP, in r²SCAN+rVV10 without spin, then relaxed each glass's atoms and volume at 0 K. Springs kept the hot anions from pairing. So fast a quench leaves more disorder than a real glass has, and the composition may really crystallise or unmix.", "cell": "Number 3 of 6. One cell's values scatter about the glass's.", "atoms_in_the_cell": {"La": 22, "O": 61, "Zr": 14}, "structure": {"method": "A learned potential's quench, last relaxed in r²SCAN+rVV10 by our DFT code.", "cubic_cell_side_angstrom": 11.36, "positions_angstrom": {"La": [[10.96, 4.53, 0.44], [5.9, 4.71, 4.71], [11.29, 0.35, 7.63], [8.97, 7.68, 0.38], [11.23, 3.79, 6.66], [6.56, 1.21, 3.98], [3.84, 2.08, 1.79], [4.0, 10.02, 6.87], [2.36, 5.86, 7.95], [1.41, 0.3, 4.18], [7.72, 10.2, 8.71], [0.2, 8.7, 9.52], [1.78, 4.52, 3.69], [9.09, 6.85, 7.6], [7.57, 2.37, 7.1], [3.45, 2.23, 6.79], [9.93, 2.3, 3.53], [9.26, 0.87, 0.01], [7.21, 8.81, 4.85], [1.26, 7.98, 2.17], [9.26, 6.0, 3.64], [1.16, 11.25, 0.37]], "O": [[6.68, 3.27, 9.02], [4.17, 5.56, 9.42], [3.3, 3.69, 0.04], [2.17, 4.06, 6.01], [8.5, 10.12, 1.07], [9.76, 7.57, 5.46], [7.03, 0.08, 10.66], [6.56, 8.05, 0.42], [8.03, 1.73, 1.99], [4.78, 5.44, 0.67], [8.5, 10.88, 4.14], [8.65, 8.25, 2.94], [4.05, 2.57, 9.1], [3.73, 0.89, 3.95], [3.15, 1.06, 11.04], [11.28, 9.02, 0.63], [2.47, 10.47, 2.18], [0.5, 2.19, 11.24], [9.15, 4.12, 7.78], [6.95, 5.72, 2.62], [0.1, 6.39, 7.2], [5.48, 0.11, 2.03], [7.13, 6.05, 8.71], [5.75, 3.17, 2.8], [4.36, 5.83, 6.45], [8.85, 0.57, 7.78], [4.25, 6.22, 3.51], [11.09, 1.63, 5.56], [9.73, 5.83, 10.27], [5.13, 8.17, 5.83], [7.18, 6.23, 5.86], [1.55, 2.38, 2.91], [8.09, 2.97, 4.83], [2.11, 7.27, 9.98], [1.26, 2.38, 8.19], [10.71, 0.32, 2.15], [10.88, 11.05, 9.9], [7.02, 4.82, 11.22], [5.39, 0.19, 8.24], [2.34, 7.9, 6.75], [9.18, 8.52, 9.48], [5.61, 8.88, 2.69], [1.65, 5.6, 1.5], [5.53, 2.63, 5.85], [3.03, 9.23, 4.52], [7.3, 8.52, 7.24], [5.59, 10.61, 4.96], [3.54, 7.71, 0.79], [5.7, 2.39, 0.12], [4.71, 8.34, 8.59], [9.19, 4.12, 2.13], [1.47, 6.88, 4.37], [1.4, 4.68, 10.02], [0.04, 9.38, 3.96], [10.96, 4.39, 4.4], [9.04, 3.11, 10.95], [4.84, 10.25, 10.95], [2.26, 0.19, 6.46], [2.26, 9.95, 9.79], [10.53, 6.53, 1.79], [11.28, 9.4, 7.22]], "Zr": [[8.3, 4.47, 9.66], [5.82, 6.94, 7.48], [5.07, 0.87, 10.12], [7.32, 3.57, 1.48], [0.32, 8.05, 5.77], [6.45, 10.06, 0.9], [3.47, 7.3, 5.09], [5.47, 6.89, 1.81], [2.04, 2.71, 10.06], [9.7, 10.01, 2.88], [2.87, 5.76, 11.29], [4.24, 10.33, 3.32], [5.24, 4.1, 10.31], [3.67, 8.7, 10.29]]}}, "density": {"method": "The volume that VASP's r²SCAN+rVV10 gave after the learned potential's quench.", "known_error": "It was 4% from the measured density (root mean square) in 45 oxide glasses and dense films.", "g_per_cm3": 6.01}, "thermal_conductivity": {"method": "Calculated by the harmonic theory of Allen and Feldman, in r²SCAN+rVV10 without spin, by our plane-wave PAW DFT code. That relaxed the cell's atoms again at its volume, to 0.003 eV/Å, and found its force constants by perturbation theory, at 500 eV and Γ. They were interpolated to 4×4×4 wavevectors, with the long-ranged forces of the Born charges. A mode's diffusivity sums its couplings to the others by the heat flux, and we gave that sum's delta function a Gaussian's standard deviation of 0.94 meV, which is four spacings of the lower half of the modes. The modes have Bose–Einstein statistics, and the structure is frozen at every temperature. Anharmonicity, the long free paths of sound waves, any electrons' heat and a film's interfaces are left out.", "known_error": "It usually reads low, and it failed its check on films. For about 55 bulk oxide glasses at room temperature, it gave a median 0.8 of the measured value, and 0.65 to 1.1 for eight in ten. About a quarter of those were measured as diffusivities, which we multiplied by our own heat capacities. For 19 oxide and nitride films the median was 0.8 too, but that range was 0.5 to 1.6, and it predicted the changes between one laboratory's films no better than assuming none. In–Zn and In–Ga–Zn oxides read 0.45 to 0.75, and no oxide of Hf or Zr could be checked. Other temperatures are nearly unchecked, and the cold values can be much lower still, as Si₃N₄'s was at 100 K.", "at_300_k_w_per_m_k": 0.801, "along_x_y_and_z_at_300_k_w_per_m_k": [0.815, 0.827, 0.762], "by_temperature_w_per_m_k": {"100 K": 0.434, "150 K": 0.587, "200 K": 0.689, "250 K": 0.756, "300 K": 0.801, "400 K": 0.854, "500 K": 0.882, "600 K": 0.899}}, "dielectric_response": {"method": "Perturbation theory in r²SCAN+rVV10 by our DFT code, on a shifted 2×2×2 mesh, with the ions' part from the harmonic modes at Γ. One soft mode can dominate that part in a cell.", "known_error": "These weren't themselves checked against measurements. In 356 oxide cells both constants were a median 2% above those of a method in VASP, whose static constant erred by about 25% against measured oxides. That one was 1.6 to 1.8 times too high for five of nine films with much La or Zr, and only 0.4 to 0.6 of the four highest measured constants, those of Nb₂O₅, SrTa₂O₆, LaLuO₃ and a bismuth borate.", "electronic_dielectric_constant": 4.42, "static_dielectric_constant": 25.3, "mean_born_charges_e": {"La": 4.17, "O": -2.63, "Zr": 4.93}}, "notes_on_the_results": {"remarks": ["3 of the 6 melts showed Bragg peaks at first, and ended amorphous only when cooled again, faster."]}, "run_times": ["r²SCAN+rVV10 relaxation, perturbation theory with a field and Allen–Feldman sums in our DFT code (97 atoms): 679 s on 16 vCPUs (AMD EPYC)."]}